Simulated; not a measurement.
{"reaction": "TeH(tBu) → TeH + tBu", "what": "Loss of tBu from (tert-butyl)hydridotellurium as a radical, in the gas", "ligands": {"tBu": "tert-butyl"}, "about": "Each species is calculated as one uncharged molecule in vacuum, in its lowest form found, whatever its form in a real solid, liquid or vapour. Molecules are chosen to fill series, and some have never been made.", "series": ["Loss of tBu from MH(tBu) as a radical, in the gas", "Loss of X from TeHX as a radical, in the gas", "Loss of tBu from Te(tBu)Z as a radical, in the gas"], "method": {"program": "The DFT code, in Gaussian basis sets, with all electrons and scalar relativity (X2C).", "structures": "Shapes, conformers and spins were searched with the learned potential OrbMol-v2. The lowest few of each spin were then relaxed in PBE0-D3(BJ), which also gave the harmonic vibrations. That used x2c-TZVPPall on C and H, and the energies' basis on other atoms.", "energies": "Single points on those structures, each with a search for lower electronic states, in x2c-TZVPPall (quadruple zeta from K on) with added diffuse functions, and with no counterpoise correction. Open shells are unrestricted, and so is a singlet where that lowers it. Each species has the spin that is lowest in ωB97M-V, which is the main method. ωB97M(2) is a double hybrid.", "CCSD(T)": "On restricted Hartree–Fock orbitals, in x2c-TZVPPall, plus MP2's change on going to x2c-QZVPPall with added diffuse functions. Hf to Hg instead have cc-pwCVTZ-PP and cc-pwCVQZ-PP, with core potentials. The valence is correlated, with any shells just under it, and the rest is frozen. It isn't extrapolated to a complete basis.", "thermal_terms": "An ideal gas at 1 bar, of rigid rotors with PBE0-D3(BJ)'s unscaled harmonic vibrations. The entropy of modes under about 100 cm⁻¹ is damped by Grimme's formula. Only one conformer counts, so entropies and free energies of floppy molecules are rough. All the methods share these terms, and the spin–orbit shift.", "charges_and_bond_orders": "Intrinsic charges and spin populations come from the DFT code's own form of intrinsic atomic orbitals, and bond orders are Wiberg–Mayer indices in similar orbitals.", "spin_orbit_coupling": "Its shift is that of self-consistent two-component PBE0, in a triple-zeta basis with spin–orbit core potentials on heavy atoms. A light degenerate radical has its first-order lowering instead, and a free F, Cl or Br atom has its hydride's shift plus that lowering (an atom's from the DFT code's built-in PBE atom)."}, "check_against_measurements": "On 36 measured main-group bond enthalpies (nearly all to H, halogens or alkyls, and none of them to Ga or In), ωB97M-V is off by a mean of 10 kJ/mol (3.1%), and passes the marks that were set beforehand. Its changes between like molecules are 18% off, and 40 of the 40 clear ones have the right sign. The other methods' mean errors are PBE0-D3(BJ) 4.7% on 39, r²SCAN-D4 5.4% on 39, ωB97M(2) 3.3%, CCSD(T) 3.3% on 38. Cases that the two ωB97M functionals were probably fitted to don't count for those.", "check_of_the_search": "Of 139 random reactions that were searched again, with 2.5 times the effort and other random starts, 0 of 263 species and 2 of 32 saddles came out over 4 kJ/mol lower. The largest fall in a barrier was 41 kJ/mol (13%). The reaction enthalpies moved by a mean of 0.1 kJ/mol (0.04%). That leaves out 1 whose repeat hadn't ended.", "doubts": ["TeH has a degenerate ground state, whose spin–orbit lowering (about 22 kJ/mol to first order) is treated only roughly, and may be missed in part or wholly. Every method shares that error."], "products_less_reactants": {"enthalpy_at_298_K_kJ_per_mol": {"ωB97M-V": 192.2, "PBE0-D3(BJ)": 187.6, "r²SCAN-D4": 172.6, "ωB97M(2)": 207.7, "CCSD(T)": 207.0}, "agreement": "The 5 values agree on its sign. They span 35 kJ/mol, or 18% of ωB97M-V's.", "its_parts_kJ_per_mol": {"ωB97M-V electronic energy": 228.2, "spin–orbit shift": -24.5, "PBE0-D3(BJ) zero-point energy": -16.7, "heating to 298 K": 5.1}, "PBE0-D3(BJ)_entropy_at_298_K_J_per_mol_K": 165, "ωB97M-V_Gibbs_energy_at_1_bar_kJ_per_mol": {"298 K": 143, "500 K": 110, "700 K": 78}, "D3(BJ)_dispersion's_part_of_PBE0's_value_kJ_per_mol": 14.4}, "the_broken_bond_in_PBE0-D3(BJ)": {"ligand": "tBu", "distances_Å": {"Te–C": 2.189}, "bond_order": 0.92, "relaxed_force_constant_N_per_m": 172, "ligand's_intrinsic_charge_e": -0.06, "ligand's_Bader_charge_e": -0.12, "electronic_energy_to_part_the_unrelaxed_fragments_kJ_per_mol": 252, "their_relaxation_afterwards_kJ_per_mol": {"the rest": 0, "the ligand": -29}}, "ceilings_on_the_rate": {"method": "A rough ceiling, as no path was searched: the equilibrium constant, times the rate at which the two products would rejoin if every collision of hard spheres 5 Å across did so, and at most kT/h. A barrier to rejoining, a change of spin or the need to line up makes the real rate lower, perhaps by powers of ten. It's the forward rate alone, in the high-pressure limit, so a small molecule at a reactor's pressure can be far slower, and a surface far faster. The rates aren't checked against measurements, and an error of 10 kJ/mol changes one 8-fold at 300 °C. The methods share their entropies, whose error can be tenfold too, and isn't in the spread.", "200 °C": {"log10_of_the_rate_per_s": {"ωB97M-V": -2.8, "PBE0-D3(BJ)": -2.3, "r²SCAN-D4": -0.7, "ωB97M(2)": -4.6, "CCSD(T)": -4.5}, "spread_across_methods_in_powers_of_ten": 3.9, "in_ωB97M-V": {"set_by": "the products' parting", "ΔH_kJ_per_mol": 192, "log10_of_the_prefactor_of_exp(−ΔH/RT)_per_s": 18.3}}, "300 °C": {"log10_of_the_rate_per_s": {"ωB97M-V": 0.8, "PBE0-D3(BJ)": 1.2, "r²SCAN-D4": 2.6, "ωB97M(2)": -0.6, "CCSD(T)": -0.6}, "spread_across_methods_in_powers_of_ten": 3.2, "in_ωB97M-V": {"set_by": "the products' parting", "ΔH_kJ_per_mol": 191, "log10_of_the_prefactor_of_exp(−ΔH/RT)_per_s": 18.2}}, "400 °C": {"log10_of_the_rate_per_s": {"ωB97M-V": 3.3, "PBE0-D3(BJ)": 3.7, "r²SCAN-D4": 4.8, "ωB97M(2)": 2.1, "CCSD(T)": 2.2}, "spread_across_methods_in_powers_of_ten": 2.7, "in_ωB97M-V": {"set_by": "the products' parting", "ΔH_kJ_per_mol": 190, "log10_of_the_prefactor_of_exp(−ΔH/RT)_per_s": 18.1}}}, "species": [{"species": "TeH(tBu)", "name": "(tert-butyl)hydridotellurium", "formula": "C4H10Te", "spin": "singlet", "starts_relaxed": {"by the learned potential": 24, "by DFT, until clearly higher": 1}, "in_PBE0-D3(BJ)": {"bonds_to_the_centre": [{"ligand": "H", "count": 1, "distances_Å": {"Te–H": 1.66}, "bond_order": 0.99, "relaxed_force_constant_N_per_m": 270, "ligand's_intrinsic_charge_e": -0.03}, {"ligand": "tBu", "count": 1, "distances_Å": {"Te–C": 2.189}, "bond_order": 0.92, "relaxed_force_constant_N_per_m": 172, "ligand's_intrinsic_charge_e": -0.06}], "angles_degrees": {"C–Te–H": [94]}, "centre's_charge_e": {"intrinsic": 0.09, "Bader": 0.35}, "dipole_moment_D": 1.63, "highest_filled_level_eV": -6.0, "orbital_gap_eV": 5.25, "zero_point_energy_kJ_per_mol": 335.6, "entropy_at_298_K_J_per_mol_K": 361, "strongest_harmonic_infrared_bands_[cm⁻¹,km/mol]": [[1179, 72], [2142, 49], [3022, 67], [3031, 47], [3104, 49]], "atoms_Å": "Te 0.000 0.000 0.000; H -0.914 0.708 1.191; C 0.304 2.934 -0.775; C -0.271 1.670 -1.389; C -1.749 1.840 -1.693; C 0.495 1.284 -2.644; H 1.364 2.822 -0.544; H 0.193 3.763 -1.483; H -0.217 3.208 0.144; H -2.176 0.937 -2.130; H -2.319 2.087 -0.796; H -1.878 2.661 -2.409; H 0.399 2.087 -3.383; H 1.559 1.145 -2.443; H 0.104 0.370 -3.094"}}, {"species": "TeH", "name": "tellurium monohydride", "formula": "HTe", "spin": "doublet", "⟨S²⟩_in_ωB97M-V": 0.753, "starts_relaxed": {"by the learned potential": 8, "by DFT, until clearly higher": 1}, "in_PBE0-D3(BJ)": {"bonds_to_the_centre": [{"ligand": "H", "count": 1, "distances_Å": {"Te–H": 1.659}, "bond_order": 1.0, "relaxed_force_constant_N_per_m": 273, "ligand's_intrinsic_charge_e": 0.0}], "centre's_charge_e": {"intrinsic": 0.0, "Bader": 0.21}, "centre's_intrinsic_spin_population": 1.03, "dipole_moment_D": 0.15, "highest_filled_level_eV": -6.45, "orbital_gap_eV": 2.22, "zero_point_energy_kJ_per_mol": 12.9, "entropy_at_298_K_J_per_mol_K": 213, "strongest_harmonic_infrared_bands_[cm⁻¹,km/mol]": [[2153, 36]], "atoms_Å": "Te 0.000 0.000 0.000; H -0.089 0.366 1.616"}}, {"species": "tBu", "name": "tert-butyl radical", "formula": "C4H9", "smiles": "C[C](C)C", "spin": "doublet", "⟨S²⟩_in_ωB97M-V": 0.754}], "run_times": ["search over shapes, conformers and spins, with the learned potential OrbMol-v2, 3 runs (2 to 15 atoms): 9 to 36 s each on 4 vCPUs (AMD EPYC).", "PBE0-D3(BJ) relaxations and vibrations, in the DFT code (15 atoms): 111 s on 8 vCPUs (AMD EPYC).", "single points in four functionals, with PBE0's charges and bond orders, in the DFT code (15 atoms): 85 s on 8 vCPUs (AMD EPYC).", "PBE0-D3(BJ) relaxations and vibrations, in the DFT code, 2 runs (2 to 13 atoms): 12 to 42 s each on 4 vCPUs (AMD EPYC).", "single points in four functionals, with PBE0's charges and bond orders, in the DFT code, 2 runs (2 to 13 atoms): 10 to 39 s each on 4 vCPUs (AMD EPYC).", "PBE0 single points without and with spin–orbit coupling, in the DFT code, 3 runs (2 to 15 atoms): 4 to 26 s each on 4 vCPUs (AMD EPYC).", "CCSD(T) in a triple-zeta basis, and MP2 in a quadruple-zeta one, in the DFT code (15 atoms): 108 s on 16 vCPUs (Intel Xeon).", "CCSD(T) in a triple-zeta basis, and MP2 in a quadruple-zeta one, in the DFT code (2 atoms): 5 s on 4 vCPUs (AMD EPYC).", "CCSD(T) in a triple-zeta basis, and MP2 in a quadruple-zeta one, in the DFT code (13 atoms): 83 s on 8 vCPUs (AMD EPYC).", "PBE0-D3(BJ) single points of the two unrelaxed fragments, in the DFT code (2 atoms): 8 s on 4 vCPUs (AMD EPYC)."]}